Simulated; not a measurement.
{"formula": "MgV2O6", "space_group": "C2/m", "property": "point defect", "of": {"defect": "Cr on Mg's site"}, "method": {"name": "r²SCAN supercell at one k-point, searched from several starting structures in PBEsol, corrected for its size, and set against HSE06's band edges", "program": "VASP 6.6.1, with our DFT code for the band edges and the permittivity, and pydefect 0.10.1 for the correction", "known_error": "Twenty-nine levels of Ti to Cu, nearly all in tetrahedral semiconductors, were 0.2 eV from measured ones on average, but both in gaps of over 3.5 eV were 0.8 too high; formation energies were 0.5 eV off for Schottky and Frenkel pairs, nearly all in halides, and a like calculation of neutral oxygen vacancies was 0.8 eV off."}, "notes": ["Charges from +4 to −2 were calculated, in a supercell of 72 atoms whose images lie 9.7 Å apart. There, at one mean-value k-point, away from Γ, VASP relaxed 38 defect structures with PBEsol, and then, with r²SCAN, the best at each charge that the defect held. A relaxation stops, often at its first step in the second functional, once it is predicted to gain under 4 meV more in the first or 8 meV in the second, and that gain is counted. One that runs out of steps may have up to 50 meV left. The size correction (after Kumagai and Oba) uses a static permittivity of 8.1 to 19.4 by axis.", "The remaining notes are on the crystal's structure and ground state.", "A real form can lie above another if it is made at high pressure or temperature. DFT can also misrank two forms, as r²SCAN puts rutile above anatase, and hcp Co above bcc.", "In our tests on thirteen oxides of pentavalent V, the gap in r²SCAN was from 13% narrower than the measured one to 30% wider, and more often wider."], "caution": "Some of these results are doubtful; see the notes after them.", "structure": {"cell": {"a": 9.327, "b": 3.439, "c": 6.784, "beta": 111.58}, "sites": [["Mg", "2a", 0, 0, 0], ["V", "4i", 0.1952, 0, 0.6596], ["O", "4i", 0.0416, 0, 0.7267], ["O", "4i", 0.3085, 0, 0.4364], ["O", "4i", 0.3488, 0, 0.8853]], "relaxed_in": "r²SCAN", "starting_structure": "a measured one from the Crystallography Open Database"}, "values": {"host_band_gap_eV": 4.16, "stable_charges": [4, 1, 0], "further_charges_may_be_stable": true, "transition_levels": [{"charges": "+4/+1", "above_valence_band_eV": 1.15, "below_conduction_band_eV": 3.01}, {"charges": "+1/0", "above_valence_band_eV": 3.02, "below_conduction_band_eV": 1.14}], "formation_energy_with_fermi_level_at_valence_band_top_eV": {"+4": -5.44, "+3": -4.25, "+2": -3.1, "+1": -2.0, "0": 1.02}, "formation_energy_with_fermi_level_in_mid_gap_eV": 0.07, "growth_for_these_energies": {"favours_the_defect": "most", "chemical_potentials_from_elements_at_0_K_eV": {"Cr": -4.48, "Mg": -5.26}, "in_equilibrium_with": ["solid Mg₂V₂O₇ from the Materials Project", "solid V₆O₁₃ from the Materials Project", "solid Cr₂V₄O₁₃ from the Materials Project"]}, "unpaired_electrons": {"+4": 0, "+1": 3, "0": 4}, "capture_of_a_carrier": {"charge_before": 4, "captures": "electron", "zero_phonon_line_eV": 2.97, "relaxation_energy_eV": 0.82, "mean_phonon_energy_meV": 46, "huang_rhys_factor": 17.7, "classical_barrier_to_nonradiative_capture_eV": 1.41, "emission_peak_if_radiative_eV": 2.15, "emission_width_at_300_K_eV": 0.54}}, "ground_state": {"method": "r²SCAN", "program": "our DFT code", "energy_above_hull_meV_per_atom": 13, "magnetic_order": "none"}, "notes_on_the_results": {"notes": ["Aligned by the mean electrostatic potential, HSE06's valence-band top lies 0.66 eV below r²SCAN's, and its conduction-band bottom 0.54 eV above r²SCAN's, whose gap is 2.95 eV with the supercell's settings. Unless it is said below, a deep level stays put while those edges move, so its depth changes by that edge's shift.", "The level (+4/+1) takes more than one electron at once, but there the charge +3 lies 0.04 eV higher and +2 lies 0.05 eV higher, so near that a negative U isn't shown. It isn't clear whether one of its orbitals shifts with a band edge from r²SCAN to HSE06, which leaves its acceptor level (between 3.55 and 4.16 eV above the valence-band top) unsettled.", "At a charge of +4, it has 5 O at 1.60 to 2.31 Å, where Mg had 6 O at 2.03 to 2.18 Å, and lies 0.5 Å off the site, and 2 V atoms have moved 0.6 to 0.7 Å away from the defect's site. At a charge of +1, with three unpaired electrons and 86% of the atoms' spin on one Cr, it has 6 O at 1.94 to 2.03 Å, where Mg had 6 O at 2.03 to 2.18 Å. At a charge of 0, with four unpaired electrons and 65% of the atoms' spin on one Cr, it has 6 O at 1.94 to 2.07 Å, where Mg had 6 O at 2.03 to 2.18 Å.", "At a charge of +4 the defect can capture an electron from the conduction-band bottom, which frees 2.97 eV. The atoms then move, by 4.0 amu^½ Å in mass-weighted distance, and give 0.82 eV to phonons, so the emission peaks at 2.15 eV. By the forces that set off that motion, the phonons' mean energy is 46 meV, and so the Huang–Rhys factor is 18. That makes the band 0.46 eV wide at half its height in the cold, and 0.54 eV at 300 K. The two states' parabolas cross 1.4 eV up, which is the classical barrier to capture without light. Any error in HSE06's gap passes into these energies. This capture is at the level (+4/+3), 1.19 eV above the valence-band top and 2.97 eV below the conduction-band bottom. That isn't among the levels above, since the state at a charge of +3 misses being stable by 0.04 eV where it comes nearest. In that state, with one unpaired electron and 74% of the atoms' spin on one Cr, it has 5 O at 1.57 to 2.00 Å, where Mg had 6 O at 2.03 to 2.18 Å, and lies 0.6 Å off the site, and one V atom has moved 0.8 Å away from the defect's site. Stiff modes rule the phonons' mean energy, so the Huang–Rhys factor is a lower bound. This isn't the light of a transition within Cr's own d or f shells, which wasn't calculated. The electron is taken from its band's edge, though by this method it first traps itself in this crystal, by 0.42 eV, which would lower the zero-phonon line by as much. In our tests in GaN, this method's emission peaks were 0.15 to 0.9 eV too low.", "At a charge of +2 at least one starting structure didn't settle, or rearranged the whole cell, and is left out. Where Cr has a partly filled d or f shell, its levels are less sure, since r²SCAN misplaces such a shell.", "These further numbers aren't settled. A state at a charge of −1 isn't counted, since a carrier is too loosely held for this method to be trusted on its energy. If it is counted, then by r²SCAN's own states, at +4, +3, +2, +1, 0, −1 and −2, (0/−1) lies 0.06 eV below the conduction-band bottom. A carrier in a wide orbital is counted from its band edge there, and moves with it from r²SCAN to HSE06. The energy of so spread an electron depends on the cell. At its one k-point, the perfect crystal's lowest empty level lies 0.00 eV above the conduction-band bottom.", "With the Fermi level at the valence-band top, the formation energy is 11.45 eV at a charge of −2. By these runs that charge is never stable, and in a larger cell the defect may not keep it.", "O₂ is taken as no richer than at 1000 K and 1 bar, and all else is at 0 K. With the Fermi level less than 2.00 eV above the valence-band top its energy is below zero, so it would form until it had pushed the Fermi level back.", "The size correction reaches 2.2 eV, so the energy at a charge of +4 is less sure. Only the nearest neighbours are listed, so longer bonds may be left out. In such a compound of V, HSE06's gap may be too wide as well as too narrow, and the levels' depths err with it. The edges' error also passes into the formation energies of charged states, and of those with a shallow or localised carrier.", "The remaining notes are on the crystal's structure and ground state.", "The crystal lies 13 meV per atom above another structure of this formula, one built by analogy with a form of NiV₂O₆, in space group C2/c."]}, "run_times": {"this_property": ["Our DFT code, r²SCAN single point (9 atoms, 108 k-points): 7 s on 4 vCPUs (AMD EPYC).", "Our DFT code, HSE06 single point with band energies (9 atoms, 108 k-points, bands at 6 k-points): 45 s on 16 vCPUs (AMD EPYC).", "Our DFT code, r²SCAN single point with band energies (9 atoms, 240 k-points, bands at 4 k-points): 8 s on 4 vCPUs (AMD EPYC).", "Our DFT code, r²SCAN DFPT Γ-point phonons, permittivity and Born charges with their ground state (9 atoms, 108 k-points, 108-point k-mesh for the density and further k-points of its own for the field's response): 13 s on 16 vCPUs (AMD EPYC).", "pydefect, finite-size charge corrections, 37 runs: 2 to 4 s each on 4 vCPUs, summing to 86 s.", "Its runs, timed or not, include those on the perfect crystal, and any on an element, but not those behind its hull of competing phases."]}}